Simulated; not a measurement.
{"formula": "Fe9O10", "space_group": "P-1", "property": "Bader charges", "method": {"name": "r²SCAN+U (U = 2.5 eV on Fe), with Bader's analysis of the density", "program": "our DFT code", "known_error": "In our tests on over 100 crystals, our DFT code's and VASP's mean charges of an element differed by 0.01 e in the median, and by about 0.3 e at most, in perchlorates, where our DFT code's match a calculation with all the electrons."}, "notes": ["Sites are numbered by element in the order of the structure's list, and are given only where an element's atoms differ by 0.05 e or more.", "A Bader charge is not an oxidation state: in a salt it's usually smaller, and in an alloy it also counts how the atoms share the space.", "Our own script averages the atoms' charges, and gives any maximum of the density on a bond between two like atoms of a non-metal or metalloid to those atoms.", "The remaining notes are on the crystal's structure and ground state.", "In our tests on oxides, the gap in r²SCAN with a U missed measured ones by 0.5 eV on average, and was about as often too wide as too narrow.", "r²SCAN+U can choose the wrong magnetic order, or give one to a crystal that really has none."], "caution": "The crystal's structure or ground state is in some doubt; see the notes after the results.", "structure": {"cell": {"a": 5.263, "b": 6.1, "c": 6.821, "alpha": 103.55, "beta": 97.33, "gamma": 107.57}, "sites": [["Fe", "1a", 0, 0, 0], ["Fe", "2i", 0.1928, 0.8909, 0.3869], ["Fe", "2i", 0.2004, 0.4022, 0.3845], ["Fe", "2i", 0.3705, 0.7906, 0.8011], ["Fe", "2i", 0.4134, 0.3057, 0.8039], ["O", "2i", 0.1101, 0.9481, 0.7036], ["O", "2i", 0.1197, 0.4406, 0.6797], ["O", "2i", 0.3197, 0.329, 0.1122], ["O", "2i", 0.3304, 0.8656, 0.0975], ["O", "2i", 0.4992, 0.2341, 0.4827]], "relaxed_in": "r²SCAN+U (U = 2.5 eV on Fe)", "starting_structure": "a calculated one from the Materials Project"}, "values": {"mean_charges_e": {"Fe": 1.53, "O": -1.38}, "charges_of_unlike_sites_e": {"Fe1": 1.46, "Fe2": 1.45, "Fe3": 1.44, "Fe4": 1.84, "Fe5": 1.44}, "mean_basin_volumes_Å3": {"Fe": 8.8, "O": 11.9}}, "ground_state": {"method": "r²SCAN+U", "program": "our DFT code", "energy_above_hull_meV_per_atom": 42, "magnetic_order": "ferrimagnetic"}, "notes_on_the_results": {"notes": ["The remaining notes are on the crystal's structure and ground state.", "The lowest calculated mixture of competing phases rests on the fitted energy of Fe, with which that metal's compounds are usually off by 0.1 eV for each of its atoms, and seldom by over 0.3. Alloys and other metal-rich compounds of Fe are left out in r²SCAN+U, and one of them might lower the mixture."]}, "run_times": {"this_property": ["Our DFT code, r²SCAN+U single point with Bader charges (19 atoms, 210 k-points, spin-polarised): 93 s on 16 vCPUs (AMD EPYC)."]}}